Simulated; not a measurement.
{"material": "amorphous Al₆₂Zr₃₈ oxide", "family": "amorphous high-κ oxides", "design": {"base": "Al", "second": "Zr", "second_percent": 38, "third": null, "third_percent": 0, "fourth": null, "fourth_percent": 0, "nitrogen": 0}, "nominal_atomic_percent": {"Al": 23.05, "O": 62.83, "Zr": 14.13}, "method": "One cell of this glass, which learned potentials quenched from the melt and DFT then relaxed. One cell's values scatter about the glass's. Springs kept the hot anions from pairing. So fast a quench leaves more disorder than a real glass has, and the composition may really crystallise or unmix. VASP then calculated the cells in r²SCAN+rVV10 at one k-point, without spin. A cell counts as relaxed if no force is over 0.15 eV/Å. A learned potential proposes how the ions follow a strain or a field, and directions in which it slides are pinned. That can leave one cell's modulus a fifth too high. The moduli are Voigt's averages, an upper bound. Neighbours are counted within 1.32 times the cation's usual distance to its three nearest anions, and their means are over the cations. The mean bond length averages each kind of bond's median. The formation energy is from the elements' crystals and molecules, whose runs had their own cutoff and k-meshes, with no correction. The electrons' responses are plain r²SCAN's. The spectrum is of independent electrons on a finer mesh, with the empty bands raised by HSE06's shift. Tauc's line is fitted where α is 30,000 to 200,000 per cm, and no gap is given where it ends well below the cells' lowest transitions. The index is at 633 nm, from ε∞ in a finite field, with that spectrum's dispersion.", "check_against_measurements": {"summary": "Against measurements on dense films and bulk glasses of oxides and oxynitrides, this method's mean error, and its root-mean-square error in a change, were: density 1% low and 5% (45 cases); Young's modulus 18% low and 21% (29 cases); index 1% high and 3% (34 cases); dielectric constant κ 3% low and 37% (76 cases); Tauc gap 13% low and 23% (31 cases, and 1 with no value). Over amorphous materials of all sorts, they were 1% high and 2% for 50 bond lengths, and 1% high and 13% for 53 coordination numbers. No formation energy or thermal conductivity was compared.", "properties": {"density": {"bar": "met", "least_change_taken_as_resolved": "12%"}, "Young's modulus": {"bar": "missed, with an error in a change of 21% (23% among films), against a bar of 11% and 64% for predicting no change", "least_change_taken_as_resolved": "26%"}, "refractive index": {"bar": "missed, with an error in a change of 4.1% among films, against a bar of 3.5% and 19% for predicting no change", "least_change_taken_as_resolved": "7%"}, "dielectric constant κ": {"bar": "missed, with an error in a change of 37% (45% among films), against a bar of 15% and 90% for predicting no change", "least_change_taken_as_resolved": "57%"}, "Tauc gap": {"bar": "missed, with an error in a change of 23%, against a bar of 9% and 39% for predicting no change", "least_change_taken_as_resolved": "26%"}, "mean bond length": {"bar": "missed, with an error in a change of 2.7% among films, against a bar of 2% and 22% for predicting no change", "least_change_taken_as_resolved": "4%"}, "mean coordination number": {"bar": "missed, with an error in a change of 13% (15% among films), against a bar of 10% and 69% for predicting no change", "least_change_taken_as_resolved": "17%"}}}, "known_limit": "In the comparison with measurements, five of nine films with much La or Zr had a calculated κ of 1.6 to 1.8 times the measured one, though two of LaLuO₃ had a third too little. So a rise in κ that comes from adding either may not be real.", "atoms_in_the_cell": {"Al": 24, "O": 64, "Zr": 14}, "density_g_per_cm3": 4.314, "youngs_modulus_gpa": 158.416, "mean_coordination": 5.342, "mean_bond_length_angstrom": 1.958, "formation_energy_ev_per_atom": -3.407, "static_dielectric_constant": 13.603, "refractive_index": 1.915, "tauc_gap_ev": 5.571, "bulk_modulus_gpa": 126.664, "shear_modulus_gpa": 61.328, "electronic_dielectric_constant": 3.58, "hse06_gap_between_levels_at_gamma_ev": 5.48, "failures": [], "structure_from_the_learned_potential": {"cubic_cell_side_angstrom": 10.448, "positions_angstrom": {"Al": [[9.18, 9.699, 2.84], [9.978, 2.213, 9.142], [7.884, 7.653, 9.187], [5.311, 8.753, 0.105], [2.621, 3.786, 6.966], [4.303, 7.879, 6.248], [1.79, 9.213, 5.033], [3.746, 0.806, 6.595], [8.2, 6.103, 7.083], [3.803, 6.515, 8.69], [1.065, 4.438, 9.636], [4.713, 2.77, 4.592], [7.486, 0.705, 0.128], [8.271, 1.473, 7.303], [4.867, 0.165, 2.207], [0.159, 7.403, 10.336], [0.724, 7.33, 2.603], [2.283, 9.468, 1.728], [7.242, 5.37, 4.594], [2.116, 1.813, 0.171], [6.281, 9.862, 7.806], [0.827, 1.161, 6.682], [9.838, 1.272, 1.486], [5.494, 4.713, 7.043]], "O": [[1.273, 8.137, 1.059], [1.842, 5.274, 5.948], [9.477, 7.986, 3.048], [0.25, 0.092, 2.516], [0.538, 8.194, 5.883], [9.778, 5.358, 6.766], [5.702, 4.243, 1.502], [4.19, 6.925, 4.742], [10.162, 6.256, 1.405], [5.91, 3.715, 8.49], [8.882, 7.916, 0.113], [2.837, 7.552, 7.417], [1.093, 2.886, 6.496], [4.98, 6.375, 7.369], [6.543, 8.737, 9.146], [0.812, 8.329, 8.858], [6.912, 2.409, 0.339], [9.313, 1.063, 10.272], [8.672, 2.309, 5.751], [5.705, 1.528, 3.197], [4.275, 5.556, 10.033], [6.984, 0.899, 8.721], [8.994, 2.607, 2.257], [8.355, 9.962, 4.351], [8.069, 6.975, 5.437], [4.187, 4.108, 5.921], [2.144, 0.334, 7.445], [1.011, 2.194, 1.506], [7.069, 4.946, 6.324], [1.27, 2.603, 9.262], [8.183, 0.061, 1.682], [5.477, 1.453, 5.893], [3.75, 2.483, 0.186], [1.708, 4.555, 0.824], [6.716, 6.513, 3.336], [8.789, 7.785, 7.683], [1.129, 5.793, 3.378], [3.639, 6.115, 2.384], [3.218, 1.705, 5.065], [8.764, 4.727, 3.88], [8.088, 4.864, 1.295], [0.922, 0.366, 5.073], [2.206, 0.034, 0.05], [7.732, 10.264, 6.689], [7.62, 5.927, 8.843], [0.285, 6.002, 9.235], [3.641, 2.415, 7.723], [1.869, 8.576, 3.392], [3.418, 3.52, 3.342], [6.319, 7.639, 1.118], [6.158, 3.899, 4.175], [0.626, 3.285, 3.817], [5.796, 8.922, 6.29], [2.345, 4.992, 8.342], [9.815, 3.789, 10.263], [5.702, 0.078, 0.537], [4.054, 8.902, 1.529], [3.103, 0.544, 2.45], [3.403, 9.448, 5.712], [3.987, 8.151, 9.507], [4.607, 0.094, 8.121], [9.937, 0.967, 7.755], [5.496, 9.427, 3.474], [8.562, 2.982, 8.315]], "Zr": [[5.05, 1.99, 9.117], [2.473, 9.357, 8.806], [0.954, 6.583, 7.366], [8.984, 8.638, 5.817], [2.898, 5.326, 4.215], [8.125, 6.806, 1.821], [6.427, 0.017, 4.892], [4.993, 7.489, 2.848], [3.814, 4.501, 1.1], [7.696, 4.08, 9.786], [7.006, 3.177, 2.456], [1.808, 1.656, 3.592], [9.885, 3.791, 5.412], [10.354, 4.25, 1.995]]}}, "structure_relaxed_by_dft": {"cubic_cell_side_angstrom": 10.431, "positions_angstrom": {"Al": [[9.168, 9.688, 2.839], [9.959, 2.214, 9.117], [7.881, 7.653, 9.172], [5.313, 8.738, 0.101], [2.61, 3.779, 6.957], [4.302, 7.866, 6.235], [1.79, 9.197, 5.032], [3.735, 0.808, 6.582], [8.186, 6.099, 7.068], [3.807, 6.514, 8.672], [1.059, 4.429, 9.621], [4.709, 2.758, 4.59], [7.478, 0.702, 0.119], [8.246, 1.478, 7.276], [4.866, 0.154, 2.204], [0.161, 7.398, 10.321], [0.727, 7.315, 2.608], [2.285, 9.452, 1.726], [7.228, 5.366, 4.587], [2.111, 1.801, 0.164], [6.27, 9.847, 7.788], [0.819, 1.16, 6.669], [9.817, 1.27, 1.481], [5.487, 4.699, 7.034]], "O": [[1.277, 8.12, 1.064], [1.843, 5.272, 5.94], [9.468, 7.977, 3.057], [0.257, 0.095, 2.514], [0.548, 8.179, 5.881], [9.764, 5.352, 6.755], [5.691, 4.235, 1.501], [4.17, 6.913, 4.735], [10.144, 6.251, 1.405], [5.901, 3.71, 8.479], [8.871, 7.911, 0.119], [2.84, 7.549, 7.403], [1.074, 2.887, 6.494], [4.977, 6.365, 7.346], [6.541, 8.734, 9.132], [0.81, 8.32, 8.851], [6.913, 2.404, 0.34], [9.301, 1.06, 10.249], [8.641, 2.288, 5.71], [5.693, 1.516, 3.201], [4.259, 5.54, 10.006], [6.966, 0.904, 8.698], [8.989, 2.607, 2.262], [8.337, 9.948, 4.341], [8.051, 6.964, 5.423], [4.179, 4.101, 5.909], [2.133, 0.345, 7.438], [1.01, 2.191, 1.5], [7.063, 4.929, 6.314], [1.268, 2.597, 9.245], [8.176, 0.07, 1.68], [5.47, 1.459, 5.903], [3.744, 2.468, 0.189], [1.705, 4.546, 0.824], [6.699, 6.496, 3.327], [8.79, 7.777, 7.67], [1.116, 5.775, 3.378], [3.624, 6.093, 2.381], [3.205, 1.706, 5.062], [8.75, 4.728, 3.874], [8.075, 4.851, 1.288], [0.916, 0.361, 5.066], [2.202, 0.025, 0.054], [7.718, 10.25, 6.677], [7.607, 5.929, 8.823], [0.279, 5.993, 9.23], [3.627, 2.415, 7.714], [1.879, 8.557, 3.392], [3.416, 3.498, 3.326], [6.308, 7.617, 1.109], [6.152, 3.885, 4.171], [0.632, 3.283, 3.821], [5.788, 8.905, 6.286], [2.327, 4.985, 8.329], [9.796, 3.781, 10.235], [5.699, 0.081, 0.534], [4.054, 8.887, 1.522], [3.108, 0.542, 2.445], [3.4, 9.442, 5.71], [3.992, 8.139, 9.492], [4.593, 0.088, 8.109], [9.91, 0.964, 7.735], [5.498, 9.404, 3.469], [8.544, 2.982, 8.286]], "Zr": [[5.04, 1.981, 9.102], [2.475, 9.342, 8.784], [0.949, 6.574, 7.366], [8.975, 8.627, 5.804], [2.89, 5.304, 4.211], [8.112, 6.789, 1.822], [6.418, 0.025, 4.883], [4.974, 7.474, 2.844], [3.802, 4.486, 1.095], [7.685, 4.083, 9.771], [6.992, 3.159, 2.45], [1.801, 1.653, 3.576], [9.853, 3.784, 5.402], [10.347, 4.247, 2.002]]}}, "run_times": ["melt and quench on the learned potential PET-MAD-S 1.6 (with VASP's single points, to correct its pressure), 6 runs (97 to 102 atoms): 4,311 to 9,813 s each on 4 vCPUs (AMD EPYC).", "r²SCAN+rVV10 relaxation in VASP, 6 runs (97 to 102 atoms): 277 to 813 s each on 16 vCPUs (AMD EPYC).", "r²SCAN response to a field in VASP, 4 runs (97 to 102 atoms): 607 to 1,801 s each on 16 vCPUs (AMD EPYC, Intel Xeon).", "r²SCAN+rVV10 force constants in VASP, 4 runs (97 to 102 atoms): 388 to 607 s each on 16 vCPUs (AMD EPYC).", "r²SCAN+rVV10 elastic constants in VASP, 6 runs (97 to 102 atoms): 540 to 832 s each on 16 vCPUs (AMD EPYC, Intel Xeon).", "HSE06 levels in VASP, 4 runs (97 to 102 atoms): 161 to 235 s each on 16 vCPUs (AMD EPYC).", "r²SCAN optical spectrum in VASP, 4 runs (97 to 102 atoms): 603 to 843 s each on 16 vCPUs (AMD EPYC)."]}